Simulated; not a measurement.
{"formula": "Cu2ZrSn2S5", "space_group": "C2/m", "property": "electronic permittivity and Born charges", "method": {"name": "HSE06 perturbation theory, with the ions held, on the structure from r²SCAN", "program": "dft", "known_error": "In our tests of HSE06 on 19 crystals without moments, the electronic permittivity was typically 2% from the measured one, and at worst 35% too low."}, "notes": ["The structure's stability wasn't tested in HSE06.", "The values leave out spin–orbit coupling.", "The remaining notes are on the crystal's structure and ground state.", "r²SCAN puts Cu's and Ag's filled d levels too high, so such a compound's gap is typically 0.6 to 1.1 eV too narrow, and can close."], "caution": "Some of these results are doubtful; see the notes after them.", "structure": {"cell": {"a": 13.517, "b": 3.817, "c": 9.175, "beta": 119.58}, "sites": [["Cu", "4i", 0.4596, 0, 0.7171], ["Zr", "2a", 0, 0, 0], ["Sn", "4i", 0.1786, 0, 0.6498], ["S", "2d", 0, 0.5, 0.5], ["S", "4i", 0.152, 0, 0.3252], ["S", "4i", 0.3819, 0, 0.0329]], "relaxed_in": "r²SCAN", "starting_structure": "a calculated one, made by putting other elements into a structure from the Materials Project or the Crystallography Open Database and relaxing it with the learned potential PET-OMat"}, "values": {"electronic_permittivity": null, "refractive_index": null, "principal_refractive_indices": null, "birefringence": null, "reflectance_below_the_gap": null, "electronic_polarisability_Å3_per_formula_unit": null, "electronic_permittivity_tensor": null, "born_charges_e": null}, "ground_state": {"method": "r²SCAN", "program": "dft", "energy_above_hull_meV_per_atom": 52, "magnetic_order": "none"}, "notes_on_the_results": {"notes": ["Those differ slightly, which adds to the error of any difference between the runs, and can by itself fail a check.", "The numbers that follow are only as calculated, and are too unsure to count as results. The response to a field didn't converge with the k-points of our usual mesh, and no finer one was run.", "Electronic permittivity ε∞, with the ions held: 11.41 along b, and from 8.65 to 12.22 in the plane of a and c, with a mean of 10.76. Well below the gap and above the vibrations, the mean gives a refractive index of 3.280, and the birefringence is 0.556.", "Born charges in e, as means over directions: Cu +0.72 (principal values +0.54, +0.66 and +0.96), Zr +5.61 (principal values +2.49, +6.64 and +7.71), Sn +4.62 (principal values +3.32, +4.70 and +5.85), S1 −4.12 (principal values −5.69, −4.66 and −2.02), S2 −3.39 (principal values −4.38, −3.03 and −2.76), S3 −2.69 (principal values −3.85, −2.23 and −2.00).", "Where the gap without exact exchange is narrow or closed, as it is here, HSE06's electronic permittivity can be far off."]}, "run_times": {"this_property": ["HSE06 single point (10 atoms, 48 k-points): 13 s on 16 vCPUs (AMD EPYC).", "HSE06 DFPT permittivity and Born charges with their ground state (10 atoms, 48 k-points): 14 min on 32 vCPUs (AMD EPYC).", "r²SCAN DFPT permittivity and Born charges with their ground state (10 atoms, 48 k-points): 97 s on 16 vCPUs (AMD EPYC).", "r²SCAN DFPT permittivity and Born charges with their ground state (10 atoms, 200 k-points, further k-points of its own for the field's response): 85 s on 16 vCPUs (AMD EPYC).", "Together these used 8.4 vCPU-hours."]}}